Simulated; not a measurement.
{"formula": "TaB2", "space_group": "I4_1/amd", "property": "phonon spectrum", "method": {"name": "harmonic phonons by finite displacements in r²SCAN", "program": "The DFT code for the forces and phonopy 4.13 for the interpolation, with our own scripts for the force constants and sums", "known_error": "In our tests on crystals that r²SCAN makes metals without moments, the entropy at 298 K was typically 2% from the measured one and at worst 13% too low (13 crystals), the highest optical frequency at Γ, without any longitudinal shift, typically 4% and at worst 14% (14), and the zone's boundary wasn't tested."}, "notes": ["The force constants are from frozen waves at 13 distinct wavevectors, on a superlattice that is at least 12 Å across.", "The electrons are smeared by 0.15 eV, which weakens any anomaly that comes from the Fermi surface.", "The sums over the modes are given whether or not the crystal survives to each temperature, and leave out anharmonicity, thermal expansion and the electrons' part.", "The k-points can move a metal's low modes far: in our tests a denser mesh raised one by half in one metal, and made a large imaginary one real in another.", "An instability that the Fermi surface causes between the calculated wavevectors could be missed, as could a weak one to a uniform strain.", "The Debye temperature is that of a Debye spectrum with the same mean frequency, and can lie far from the usual one, which rests on the sound waves.", "The dispersion's lines are in the reciprocal axes of the conventional cell, and run from Γ up to the wave that doubles the primitive cell. A point with * is interpolated, which is least sure for the lowest branches, and can make a real mode imaginary.", "Wavevectors q are in the reciprocal axes of the conventional cell.", "The values leave out spin–orbit coupling."], "caution": "The crystal's structure or ground state is in some doubt; see the notes after the results.", "structure": {"origin_choice": 2, "cell": {"a": 3.189, "c": 10.739}, "sites": [["Ta", "4a", 0, 0.75, 0.125], ["B", "8e", 0, 0.25, 0.2917]], "relaxed_in": "r²SCAN", "starting_structure": "a calculated one from the Alexandria database"}, "values": {"has_imaginary_modes": false, "highest_frequency_cm-1": 785, "optical_frequencies_at_gamma_cm-1": [145, 145, 170, 422, 422, 435, 545, 545, 558, 558, 676, 684, 684, 764, 785], "frequencies_at_zone_boundary_cm-1": {"q = (0, 0, 1)": [99, 99, 121, 121, 152, 152, 431, 431, 544, 544, 554, 554, 563, 563, 682, 682, 780, 780], "q = (1/2, 0, 1/2)": [130, 137, 139, 139, 152, 164, 437, 490, 550, 555, 584, 586, 634, 650, 670, 683, 756, 770], "q = (1/2, 1/2, 0)": [140, 140, 141, 141, 161, 161, 521, 521, 582, 582, 612, 612, 659, 659, 667, 667, 759, 759]}, "dispersion_cm-1": {"(ζ, 0, 0)": {"ζ = 0": [0, 0, 0, 145, 145, 170, 422, 422, 435, 545, 545, 558, 558, 676, 684, 684, 764, 785], "ζ = 1/4*": [93, 102, 138, 148, 158, 171, 436, 457, 485, 546, 548, 575, 593, 654, 676, 682, 761, 765], "ζ = 1/2": [129, 136, 139, 143, 147, 163, 435, 492, 547, 556, 569, 600, 632, 652, 668, 680, 759, 771], "ζ = 3/4*": [120, 125, 126, 135, 162, 164, 430, 482, 532, 533, 558, 581, 593, 599, 657, 682, 760, 774], "ζ = 1": [99, 99, 121, 121, 152, 152, 431, 431, 544, 544, 554, 554, 563, 563, 682, 682, 780, 780]}, "(ζ, ζ, 0)": {"ζ = 0": [0, 0, 0, 145, 145, 170, 422, 422, 435, 545, 545, 558, 558, 676, 684, 684, 764, 785], "ζ = 1/8*": [65, 77, 116, 152, 154, 170, 425, 442, 462, 548, 555, 568, 572, 670, 676, 678, 759, 772], "ζ = 1/4": [121, 124, 155, 158, 158, 166, 450, 459, 529, 546, 576, 598, 608, 668, 678, 687, 743, 764], "ζ = 3/8*": [136, 146, 147, 151, 153, 161, 479, 513, 552, 593, 597, 614, 631, 637, 681, 690, 740, 768], "ζ = 1/2": [140, 140, 141, 141, 161, 161, 521, 521, 582, 582, 612, 612, 659, 659, 667, 667, 759, 759]}, "(0, 0, ζ)": {"ζ = 0": [0, 0, 0, 145, 145, 170, 422, 422, 435, 545, 545, 558, 558, 676, 684, 684, 764, 785], "ζ = 1/4*": [31, 31, 53, 142, 142, 166, 421, 421, 438, 547, 547, 556, 556, 668, 682, 682, 760, 784], "ζ = 1/2": [61, 61, 101, 136, 136, 161, 422, 422, 457, 550, 550, 552, 552, 644, 680, 680, 759, 783], "ζ = 3/4*": [87, 87, 127, 127, 135, 158, 427, 427, 500, 545, 545, 559, 559, 604, 681, 681, 769, 784], "ζ = 1": [99, 99, 121, 121, 152, 152, 431, 431, 544, 544, 554, 554, 563, 563, 682, 682, 780, 780]}}, "density_of_states": {"bin_width_cm-1": 40, "percent_of_modes": [0, 1, 3, 23, 7, 0, 0, 0, 0, 0, 2, 5, 5, 9, 12, 8, 9, 5, 5, 6]}, "mean_frequency_cm-1": 454, "mean_frequency_by_element_cm-1": {"Ta": 149, "B": 607}, "debye_temperature_of_the_mean_frequency_K": 871, "widest_gap_cm-1": 250, "branch_groups": [{"branches": 6, "range_cm-1": [0, 171], "kinetic_energy_percent": {"Ta": 98}}, {"branches": 10, "range_cm-1": [421, 693], "kinetic_energy_percent": {"B": 99}}, {"branches": 2, "range_cm-1": [738, 785], "kinetic_energy_percent": {"B": 100}}], "zero_point_energy_meV_per_atom": 84.5, "vibrational_free_energy_meV_per_atom": {"50 K": 84, "100 K": 83, "200 K": 76, "298 K": 63, "600 K": -9, "1000 K": -157}, "vibrational_entropy_J_per_K_mol_atoms": {"50 K": 0.8, "100 K": 3.9, "200 K": 9.9, "298 K": 15.6, "600 K": 29.4, "1000 K": 41.2}, "isochoric_heat_capacity_J_per_K_mol_atoms": {"50 K": 2.5, "100 K": 6.2, "200 K": 11.9, "298 K": 16.5, "600 K": 22.2, "1000 K": 23.9}, "isochoric_specific_heat_at_298_K_J_per_g_K": 0.244, "mean_on_site_force_constant_N_per_m": {"Ta": 266, "B": 241}, "rms_displacement_along_one_axis_at_298_K_Å": {"Ta": 0.048, "B": 0.059}, "rms_displacement_along_one_axis_at_0_K_Å": {"Ta": 0.026, "B": 0.052}, "rms_displacement_by_axis_at_298_K_Å": {"Ta": {"c": 0.045, "perpendicular to c": 0.049}, "B": {"c": 0.056, "perpendicular to c": 0.061}}}, "measured": ["Measured on TaB2 (P6/mmm): Debye temperature 452 K (calorimetric, low temperature, acoustic modes only convention, low-temperature heat capacity).", "Measured on TaB2 (P6/mmm): Debye temperature 452 K (calorimetric, low-temperature heat capacity).", "Measured on TaB2 (AlB2 type, P6/mmm): heat capacity 48.12 J/(mol K), or 16.04 J/(K·mol of atoms).", "Measured on TaB2 (P6/mmm): heat capacity 48.12 J/(mol K) (298.15 K).", "Measured on TaB2 (P6/mmm): standard entropy 44.4 J/(mol K) (298 K)."], "ground_state": {"method": "r²SCAN", "program": "dft", "energy_above_hull_meV_per_atom": 75, "magnetic_order": "none"}, "notes_on_the_results": {"notes": ["The zone's boundary is listed only where a wave doubles the cell. The softest mode there has 95% of its kinetic energy on Ta, and moves the atoms mostly perpendicular to c. Ta moves furthest.", "The remaining notes are on the crystal's structure and ground state.", "Another structure of this formula, a measured one (COD 1510838) in space group P6/mmm, lies 11 meV per atom below the crystal."]}, "run_times": {"this_property": ["r²SCAN single point (6 atoms, 2,048 k-points): 8 s on 4 vCPUs (Intel Xeon).", "r²SCAN single point, 54 runs: from 8 s (6 atoms, 2,048 k-points) to 1.9 min (24 atoms, 512 k-points) on 16 vCPUs, summing to 31 min.", "phonopy, phonon spectrum and thermal properties from given force constants (6 atoms): 3 s on 4 vCPUs (AMD EPYC).", "phonopy, phonon density of states from given force constants (6 atoms): 3 s on 4 vCPUs (AMD EPYC).", "phonopy, phonon dispersion from given force constants (6 atoms): 2 s on 4 vCPUs (AMD EPYC).", "Together these used 8.3 vCPU-hours."]}}